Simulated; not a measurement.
{"formula": "Y2RhAuC", "space_group": "P4/mmm", "property": "plasma frequency and Fermi velocity", "method": {"name": "r²SCAN", "program": "The DFT code and BoltzTraP2 26.3.1", "known_error": "In our tests on 28 metals, its plasma frequencies missed the measured ones by 13% in the median and were mostly too high, most of all in the magnets Fe and FeSn, at 1.7 and 2.6 times the measured."}, "notes": ["BoltzTraP2 interpolated the bands from 210 irreducible k-points. The sums over the Fermi surface are at 300 K, without spin–orbit coupling. The plasma frequency is Drude's, unscreened. All electrons are taken to have one mean free path λ, which isn't calculated. Correlations that make electrons heavier are left out."], "values": {"plasma_frequency_eV": 3.83, "rms_fermi_velocity_1e5_m_per_s": 6.44, "resistivity_times_mean_free_path_1e-16_ohm_m2": 22.2, "lowest_plasma_frequency_eV": 3.6, "highest_plasma_frequency_eV": 3.94, "resistivity_times_mean_free_path_along_best_axis_1e-16_ohm_m2": 21.8, "resistivity_times_mean_free_path_along_worst_axis_1e-16_ohm_m2": 23.1}, "structure": {"cell": {"a": 4.988, "c": 3.847}, "sites": [["Y", "2e", 0, 0.5, 0.5], ["Rh", "1a", 0, 0, 0], ["Au", "1c", 0.5, 0.5, 0], ["C", "1b", 0, 0, 0.5]], "relaxed_in": "r²SCAN", "starting_structure": "a calculated one from the Alexandria database"}, "ground_state": {"method": "r²SCAN", "program": "dft", "energy_above_hull_meV_per_atom": 14, "magnetic_order": "none"}, "notes_on_the_results": {"notes": ["The plasma frequency is 3.94 eV in the ab plane and 3.60 along c, with a root mean square of 3.83. On their own k-mesh, these sums have 0.26 states per eV and atom at the Fermi level.", "The resistivity times λ is 21.8 × 10⁻¹⁶ Ω m² in the ab plane and 23.1 along c, with a harmonic mean of 22.2."]}, "run_times": {"this_property": ["r²SCAN single point with band energies, 3 runs (5 atoms, 448 k-points): from 11 s (bands at 210 k-points) to 16 s (bands at 320 k-points) on 4 vCPUs (AMD EPYC), summing to 40 s.", "BoltzTraP2, band interpolation and Boltzmann transport, 2 runs (5 atoms, 4 bands): 6 s (90 irreducible k-points) and 6 s (210 irreducible k-points) on 4 vCPUs (Intel Xeon).", "Together these used 3.5 vCPU-minutes."]}}